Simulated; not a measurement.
{"formula": "Mg3Au", "space_group": "P-3c1", "property": "plasma frequency and Fermi velocity", "method": {"name": "r²SCAN", "program": "The DFT code and BoltzTraP2 26.3.1", "known_error": "In our tests on 28 metals, its plasma frequencies missed the measured ones by 13% in the median and were mostly too high, most of all in the magnets Fe and FeSn, at 1.7 and 2.6 times the measured."}, "notes": ["BoltzTraP2 interpolated the bands from 7846 irreducible k-points. The sums over the Fermi surface are at 300 K, without spin–orbit coupling. The plasma frequency is Drude's, unscreened. All electrons are taken to have one mean free path λ, which isn't calculated. Correlations that make electrons heavier are left out."], "values": {"plasma_frequency_eV": 5.23, "rms_fermi_velocity_1e5_m_per_s": 8.89, "resistivity_times_mean_free_path_1e-16_ohm_m2": 17.1, "lowest_plasma_frequency_eV": 4.5, "highest_plasma_frequency_eV": 5.56, "resistivity_times_mean_free_path_along_best_axis_1e-16_ohm_m2": 15.7, "resistivity_times_mean_free_path_along_worst_axis_1e-16_ohm_m2": 20.7}, "structure": {"cell": {"a": 8.058, "c": 8.49}, "sites": [["Mg", "2a", 0, 0, 0.25], ["Mg", "4d", "1/3", "2/3", 0.1848], ["Mg", "12g", 0.0536, 0.3662, 0.4216], ["Au", "6f", 0.661, 0, 0.25]], "relaxed_in": "r²SCAN", "starting_structure": "a measured one from the Crystallography Open Database"}, "ground_state": {"method": "r²SCAN", "program": "dft", "energy_above_hull_meV_per_atom": 0, "magnetic_order": "none"}, "notes_on_the_results": {"notes": ["The plasma frequency is 5.56 eV in the ab plane and 4.50 along c, with a root mean square of 5.23.", "The resistivity times λ is 15.7 × 10⁻¹⁶ Ω m² in the ab plane and 20.7 along c, with a harmonic mean of 17.1."]}, "run_times": {"this_property": ["r²SCAN single point with band energies, 26 runs (24 atoms, 5×5×5 k-mesh): from 13 s (bands at 27 k-points) to 1.8 min (bands at 784 k-points) on 16 vCPUs (AMD EPYC), summing to 25 min.", "BoltzTraP2, band interpolation and Boltzmann transport, 6 runs (24 atoms, 8 bands): from 7 s (27 irreducible k-points) to 58 s (2,839 irreducible k-points) on 4 vCPUs (Intel Xeon), summing to 1.7 min.", "BoltzTraP2, band interpolation and Boltzmann transport (24 atoms, 8 bands, 7,846 irreducible k-points): 4.2 min on 32 vCPUs (AMD EPYC).", "Together these used 9.0 vCPU-hours."]}}